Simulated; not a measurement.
{"formula": "Sb3Se4", "space_group": "C2/m", "property": "optical response and colour of a metal", "method": {"name": "r²SCAN+rVV10", "program": "dft", "known_error": "In our tests on 21 metals, its reflectance near 633 nm missed the measured one by 4 percentage points in the median, but by 19 to 28 in copper, TiN and AuAl₂, and in an earlier test by 38 in VN."}, "notes": ["The spectrum is that of independent particles, without local fields or spin–orbit coupling. The free electrons' damping isn't calculated, but taken as 0.1 eV. The transitions between bands are smeared by 0.1 eV, and their lifetimes, which would smooth peaks and dips, are left out.", "A reflectance is a flat surface's at normal incidence, and the colour is that of its mirror reflection in daylight. They and ε are means over polarisations. The film is free-standing and has that mean ε, and the sunlight is AM1.5G. The sphere is far smaller than the wavelength, and a value for a range is a mean over photon energy.", "The lowest plasmon is taken as the first energy at which ε₁ rises through zero with an ε₂ under 2, or under 5 if that zero is sharp. The strongest peak of energy loss can lie far higher. Over 8 eV ε₁ often grazes zero, so the plasmon can be many eV wide, and another zero could have counted. Its energy hasn't been tested against measurement."], "caution": "The crystal's structure or ground state is in some doubt; see the notes after the results.", "values": {"unscreened_plasma_energy_of_free_electrons_eV": 2.67, "least_unscreened_plasma_energy_over_polarisations_eV": 1.36, "polarisation_of_plasmon_and_onset": "in the direction in which the crystal conducts best", "lowest_plasmon_eV": 17.31, "interband_onset_eV": null, "reflectance_percent": {"450 nm": 57, "550 nm": 52, "633 nm": 53, "650 nm": 52}, "permittivity_at_633_nm": {"ε1": 13, "ε2": 24}, "interband_ε2": {"0.5 eV": 7.1, "0.75 eV": 14, "1 eV": 23, "1.25 eV": 20, "1.5 eV": 18, "2 eV": 24, "3 eV": 17, "5 eV": 7.1}, "colour_CIELAB": {"L*": 78, "a*": 1, "b*": -4, "C*": 4}, "sunlight_absorbed_by_an_opaque_piece_percent": 48, "daylight_through_a_10_nm_film_percent": 18, "width_of_hyperbolic_range_eV": 0.08, "absorption_of_a_small_sphere_in_water_um2_per_um3": {"400 to 700 nm": 11, "700 to 1350 nm": 3.4}, "mean_interband_ε2_from_800_to_2500_nm": 18}, "structure": {"cell": {"a": 15.814, "b": 3.925, "c": 7.082, "beta": 112.61}, "sites": [["Sb", "2a", 0, 0, 0], ["Sb", "4i", 0.2578, 0, 0.2672], ["Se", "4i", 0.1356, 0, 0.4671], ["Se", "4i", 0.3779, 0, 0.0343]], "relaxed_in": "r²SCAN+rVV10", "starting_structure": "a calculated one from the Alexandria database"}, "ground_state": {"method": "r²SCAN+rVV10", "program": "dft", "energy_above_hull_meV_per_atom": 137, "magnetic_order": "none"}, "notes_on_the_results": {"notes": ["The free electrons' plasma energy is 2.67 eV (3.3 at 49° from a, 3.0 along b and 1.4 at 27° from c). The plasmon is given for light polarised in the direction in which the crystal conducts best. That polarisation's ε₁ first rises through zero at 0.47 eV, but with an ε₂ of 18 that is too damped to count as a plasmon. The lowest zero that is sharp, or has little loss, is the plasmon at 17.31 eV.", "Up to 8 eV, the mean ε₂ of the transitions between bands has local peaks of 23 at 1.0 eV and 24 at 2.6 eV. For light polarised in the direction in which the crystal conducts best, the ε₂ of the transitions between bands is already over 1 at 0.3 eV, the lowest energy that is looked at, so no onset is given. A clear window, in which it stays under 1 just above the plasmon, is looked for only where the plasmon lies under 5 eV.", "At 633 nm, depending on the polarisation, the reflectance runs from 50 to 57%, a contrast of 7 points.", "The absorption of a small sphere of it in water has no strong, clear peak between 0.5 and 5 eV, but rises to 74 μm² per μm³ by 5 eV. The sphere's plasmon needs ε₁ near −3.5 and a small ε₂.", "From 0.31 eV to 0.39 eV the crystal is hyperbolic: ε₁ is negative for one polarisation and positive for another, and in both larger in size than ε₂. The loss matters least at 0.34 eV, where ε is −37 + 24i along b and 8.8 + 4.7i at 29° from c. Its lower end is set by the positive ε₁, and just beyond it ε is 4.7 + 6.3i at 28° from c. Its upper end is set by the negative ε₁, and just beyond it ε is −18 + 18i along b.", "The remaining notes are on the crystal's structure and ground state.", "Another structure of this formula, one built by analogy with a form of Bi₃Se₄, in space group R-3m, whose strongest bonds, judged by their lengths, form layers, lies 33 meV per atom below the crystal."]}, "run_times": {"this_property": ["r²SCAN+rVV10 single point with independent-particle optics (7 atoms, 288 k-points, 144-point k-mesh for the optics, 111 bands, k·p interpolation between the k-points): 28 s on 16 vCPUs (AMD EPYC)."]}}